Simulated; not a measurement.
{"formula": "Y6Pd5Cu", "space_group": "Cmmm", "property": "electric field gradients and quadrupole couplings", "method": {"name": "r²SCAN", "program": "dft", "known_error": "In our tests on 74 crystals, 83 quadrupole couplings of various elements lay typically 10% from the measured ones, and within 25% four times in five, though small ones can be far off."}, "caution": "Some of these results are doubtful; see the notes after them.", "structure": {"cell": {"a": 4.938, "b": 14.831, "c": 6.989}, "sites": [["Y", "4k", 0, 0, 0.2502], ["Y", "8n", 0, 0.3339, 0.2503], ["Pd", "2b", 0.5, 0, 0], ["Pd", "4i", 0, 0.1687, 0], ["Pd", "4j", 0, 0.1656, 0.5], ["Cu", "2c", 0.5, 0, 0.5]], "relaxed_in": "r²SCAN", "starting_structure": "a calculated one from the Alexandria database"}, "values": {"sites": null}, "ground_state": {"method": "r²SCAN", "program": "dft", "energy_above_hull_meV_per_atom": 36, "magnetic_order": "none"}, "notes_on_the_results": {"notes": ["The gradients are for atoms at rest. Vzz is the tensor's principal value of largest size, in 10²¹ V/m², and η its asymmetry. C_Q is the size of eQVzz/h, for ⁶³Cu, which has spin 3/2 and Q = −220 mb (Stone, IAEA, INDC(NDS)-0833, 2021). A site's number counts its element's sites in the structure's order. None is given as a value, since a gradient at Cu didn't settle.", "The gradient at Cu didn't settle, since its Vzz of about +0.34 changes by 0.10 on a coarser mesh of k-points.", "Vzz at other sites: Y1 +0.78, Y2 +0.58, Pd1 −2.38, Pd2 +0.17, Pd3 +1.22. Vzz at Pd2 is unsure, since it changes much with the k-points.", "At another element's site that isn't called unsure, a coarser mesh of k-points may change the gradient by up to a quarter, or by 0.04 × 10²¹ V/m² where it is small."]}, "run_times": {"this_property": ["r²SCAN single point with electric field gradients, 2 runs (12 atoms): 14 s (360 k-points) and 26 s (756 k-points) on 16 vCPUs (AMD EPYC)."]}}